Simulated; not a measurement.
{"formula": "SrZnF4", "space_group": "I4_1/a", "property": "electric field gradients and quadrupole couplings", "method": {"name": "r²SCAN", "program": "dft", "known_error": "In our tests on 74 crystals, 83 quadrupole couplings of various elements lay typically 10% from the measured ones, and within 25% four times in five, though small ones can be far off."}, "notes": ["The gradients are for atoms at rest. Vzz is the tensor's principal value of largest size. A coupling is the size of eQVzz/h, for the isotope's tabulated quadrupole moment Q (Stone, IAEA, INDC(NDS)-0833, 2021).", "The remaining notes are on the crystal's structure and ground state.", "The gap of a halide in r²SCAN is typically 25 to 35% too narrow, by our tests."], "values": {"sites": {"Sr": {"Vzz_1e21_V_per_m2": -1.82, "asymmetry": 0.0, "isotope": "87Sr", "quadrupole_coupling_size_MHz": 13.4, "highest_NQR_line_MHz": 2.23}, "Zn": {"Vzz_1e21_V_per_m2": 2.77, "asymmetry": 0.0, "Vzz_axis": "along c", "isotope": "67Zn", "quadrupole_coupling_size_MHz": 8.17, "highest_NQR_line_MHz": 2.45}, "F": {"Vzz_1e21_V_per_m2": 7.08, "asymmetry": 0.15}}}, "structure": {"origin_choice": 2, "cell": {"a": 5.444, "c": 11.636}, "sites": [["Sr", "4a", 0, 0.25, 0.125], ["Zn", "4b", 0, 0.25, 0.625], ["F", "16f", 0.1643, -0.0033, 0.7103]], "relaxed_in": "r²SCAN", "starting_structure": "a measured one from the Crystallography Open Database"}, "ground_state": {"method": "r²SCAN", "program": "dft", "energy_above_hull_meV_per_atom": 17, "magnetic_order": "none"}, "run_times": {"this_property": ["r²SCAN single point with electric field gradients (12 atoms, 245 k-points): 5 s on 4 vCPUs (AMD EPYC)."]}}